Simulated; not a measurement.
{"formula": "Sc4S3", "space_group": "Cmmm", "property": "surface energy and work function", "of": {"face": "(0 1 0)", "terminations": ["Sc2S2, with Sc2S at 2.55 Å beneath it as cut", "Sc2S, with Sc2S2 at 2.55 Å beneath it as cut"]}, "method": {"name": "r²SCAN on a slab", "program": "dft", "known_error": "In our r²SCAN tests, work functions were 0.2 eV too low on average and up to 0.7 (37 faces of 16 crystals), and five elements' mean surface energies within 21% of measurement; compounds' are untested."}, "notes": ["The surface stress is rough: in our test on one face of a metal, it went from 0.8 to 1.9 N/m with the mesh and the thickness.", "The cut breaks 30.4 Sc–Sc (3.61 Å) and 11.4 Sc–S (2.55 Å) bonds per nm², for the two new faces together.", "The slab's two sides differ, so its energy and stress are their means, and any pair of numbers is in the order of the terminations.", "The slab is bare and stoichiometric. A learned potential (PET-OMat) chose its cut and starting positions, from which r²SCAN relaxed it, with its middle held. A reconstruction may have been missed, and no other thickness was tried."], "structure": {"cell": {"a": 7.232, "b": 10.189, "c": 3.638}, "sites": [["Sc", "4g", 0.2498, 0, 0], ["Sc", "4j", 0, 0.2501, 0.5], ["S", "2c", 0.5, 0, 0.5], ["S", "4e", 0.25, 0.25, 0]], "relaxed_in": "r²SCAN", "starting_structure": "a calculated one from the Alexandria database", "slab": {"atoms": 21, "thickness_A": 15.3, "surface_cell": {"a": 3.64, "b": 7.23, "gamma": 90.0}}}, "values": {"mean_surface_energy_J_per_m2": 0.78, "work_function_eV": [3.1, 2.94], "mean_tensile_surface_stress_averaged_over_directions_N_per_m": 1.6, "outer_atoms_move_out_from_slab_middle_A": [{"Sc": {"least": -0.49, "greatest": -0.16}, "S": 0.15}, {"Sc": -0.12, "S": 0.26}]}, "ground_state": {"method": "r²SCAN", "program": "dft", "energy_above_hull_meV_per_atom": 10, "magnetic_order": "none"}, "run_times": {"this_property": ["The learned potential PET-OMat, first guess at the structure, which DFT may not use (7 atoms): 11 s on 4 vCPUs (AMD EPYC).", "The learned potential PET-OMat, screening and relaxations of candidate slabs, 3 runs (at most 112 atoms): from 60 s (1 face) to 2.3 min (13 faces) on 16 vCPUs (AMD EPYC), summing to 4.3 min.", "r²SCAN relaxation in a fixed cell, 2 runs (cell with vacuum, 5 steps): 49 s (28 atoms, 25 k-points) and 90 s (21 atoms, 50 k-points) on 4 vCPUs (Intel Xeon).", "r²SCAN single point, 4 runs: from 24 s (7 atoms, 1,560 k-points) to 2.9 min (21 atoms, 120 k-points, cell with vacuum) on 4 vCPUs (Intel Xeon), summing to 5.4 min.", "r²SCAN relaxation in a fixed cell, 2 runs (cell with vacuum, 5 steps): 45 s (21 atoms, 60 k-points) and 51 s (42 atoms, 30 k-points) on 16 vCPUs (AMD EPYC).", "r²SCAN single point, 4 runs: from 12 s (7 atoms, 1,485 k-points) to 40 s (42 atoms, 75 k-points, cell with vacuum) on 16 vCPUs (AMD EPYC), summing to 1.8 min.", "Together these used 2.6 vCPU-hours.", "These runs were for 4 cuts of its faces together."]}}